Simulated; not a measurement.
{"formula": "Tl2SnS3", "space_group": "C2/m", "property": "relaxed structure and ground state", "method": {"name": "HSEsol", "program": "dft", "in_general": "The crystal is relaxed with density functional theory in a plane-wave PAW code, using HSEsol, a hybrid of PBEsol with a quarter of exact exchange at short range, with spin. DFT starts from a learned potential's guess (PET-MAD or PET-OMat) where that lies near the starting structure, and from the starting structure too where the guess goes far. A few collinear magnetic orders are tried wherever a moment survives, and the relaxation keeps the starting symmetry unless such an order lowers it. All this is at 0 K, for perfectly ordered crystals, without zero-point energy, spin–orbit coupling, a Hubbard U or long-range dispersion forces. Here r²SCAN relaxes each crystal first and searches its magnetic orders. HSEsol then relaxes it again on a coarser k-mesh, and its energy is corrected to the usual mesh by the change that r²SCAN shows between the two. In HSE06, where we tested it, that leaves an error of about 2 meV per atom in an insulator, and up to 20 in a metal. Where both functionals give a crystal no moments and a gap of over 0.15 eV, and r²SCAN shows that the coarser mesh displaces its structure, that is corrected in the same way.", "caveats": ["Spin–orbit coupling, which is left out, may narrow this gap. In our tests on 202 insulators with thallium, pooled over methods from PBE and r²SCAN to hybrids and G₀W₀, it took 0.15 eV off the gap in the median, and up to 1.0.", "HSEsol keeps HSE06's screening length, which HSE06's authors chose partly by its agreement with 13 solids' measured band gaps, and this crystal may have been among them."]}, "values": {"volume_Å3_per_atom": 27.02, "density_g_per_cm3": 6.39, "formation_energy_eV_per_atom": -0.422, "band_gap_eV": 1.3, "least_direct_gap_eV": 1.43, "magnetic_order": "none"}, "structure": {"cell": {"a": 23.176, "b": 3.816, "c": 7.337, "beta": 91.97}, "sites": [["Tl", "4i", 0.0101, 0, 0.2517], ["Tl", "4i", 0.1584, 0, 0.7682], ["Sn", "4i", 0.3505, 0, 0.7353], ["S", "4i", 0.215, 0, 0.2684], ["S", "4i", 0.4114, 0, 0.4849], ["S", "4i", 0.4132, 0, 0.9952]], "relaxed_in": "HSEsol", "starting_structure": "a measured one from the Crystallography Open Database", "before_relaxation": {"space_group": "C2/m", "cell": {"a": 23.052, "b": 3.837, "c": 7.386, "beta": 94.04}, "sites": [["Tl", "4i", 0.0059, 0, 0.2525], ["Tl", "4i", 0.1636, 0, 0.7875], ["Sn", "4i", 0.3509, 0, 0.7188], ["S", "4i", 0.2141, 0, 0.288], ["S", "4i", 0.4106, 0, 0.472], ["S", "4i", 0.413, 0, 0.9884]]}}, "measured": ["Measured at an unlisted temperature: a = 23.052 Å, b = 3.837 Å, c = 7.386 Å and β = 94.04° (Monatshefte für Chemie 115, 1133, 1984; COD 1540278). The relaxed volume is 0.5% smaller. In the measured cell, the relaxed fractional coordinates put every atom within 0.18 Å of its measured place."], "notes_on_the_results": {"notes": ["Relaxed Tl₂SnS₃: space group C2/m, 12 atoms in the primitive cell, 27.02 Å³ per atom, 6.39 g/cm³", "Neighbours: Tl1 has 8 S at 3.21 to 3.47 Å and 5 Tl at 3.69 to 3.90 Å [TlS₈ cube]. Tl2 has 6 S (2 at 3.08, 2 at 3.10 and 2 at 3.52 Å) [2 more S at 3.85 to 3.94 Å]. Sn has 4 S (1 at 2.35, 1 at 2.36 and 2 at 2.44 Å) [SnS₄ tetrahedron, angles 103 to 112°]. S1 has 2 Sn at 2.44 Å (103° apart) and 2 Tl at 3.52 Å. S2 has 1 Sn at 2.35 Å and 6 Tl (2 at 3.08, 2 at 3.23 and 2 at 3.47 Å). S3 has 1 Sn at 2.36 Å and 6 Tl (2 at 3.10, 2 at 3.21 and 2 at 3.45 Å). The shortest Tl–Sn distance is 3.75 Å and Sn–Sn 3.82 Å.", "Formation energy: −0.422 eV per atom, from hcp Tl (space group P6_3/mmc), grey Sn (space group Fd-3m) and orthorhombic S₈ (space group Fddd).", "Magnetism: no moments.", "r²SCAN had relaxed the crystal to 28.29 Å³ per atom.", "Band gap (HSEsol): 1.30 eV, indirect, from Γ to the zone-boundary point k = (0.5, 0.5, 0). The least direct gap is 1.43 eV, at Γ. Spin–orbit coupling, which is left out, may narrow this gap. In our tests on 202 insulators with thallium, pooled over methods from PBE and r²SCAN to hybrids and G₀W₀, it took 0.15 eV off the gap in the median, and up to 1.0. On this structure r²SCAN's gap is 1.12 eV, and its least direct gap is 1.17 eV. Here k is in the reciprocal axes of the conventional cell."]}, "run_times": {"this_calculation": ["r²SCAN single point, 2 runs (12 atoms): 8 s (25 k-points) and 9 s (36 k-points, spin-polarised) on 4 vCPUs (AMD EPYC).", "r²SCAN single point (12 atoms, 160 k-points): 6 s on 16 vCPUs (AMD EPYC).", "r²SCAN relaxation, 3 runs (12 atoms): from 4 s (36 k-points, 2 steps) to 21 s (36 k-points, 11 steps) on 16 vCPUs, summing to 32 s.", "HSEsol relaxation (12 atoms, 25 k-points, 13 steps): 23 min on 16 vCPUs (Intel Xeon).", "r²SCAN single point with band energies (12 atoms, 36 k-points, bands at 98 k-points): 6 s on 16 vCPUs (AMD EPYC).", "r²SCAN single point with band energies (12 atoms, 36 k-points, bands at 38 k-points): 9 s on 4 vCPUs (AMD EPYC).", "HSEsol single point with band energies (12 atoms, 64 k-points, bands at 4 k-points): 3.9 min on 16 vCPUs (AMD EPYC).", "Together these used 7.4 vCPU-hours."]}}